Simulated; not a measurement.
{"formula": "BaPdSn4", "space_group": "Cmcm", "property": "orbital make-up of the electronic states", "method": {"name": "r²SCAN, with Löwdin's projections of the states", "program": "our DFT code", "known_error": "In our tests on 61 crystals, our DFT code and VASP agreed within 0.05 eV on a centre and 1 point on a share nine times in ten, but another choice of orbitals often changes a share by 10 to 60% of itself, and typically moves a centre by 0.1 eV, or by 0.3 for an early metal's d and 0.7 for a metal's p."}, "notes": ["Our DFT code projects the states on free atoms' orbitals, made orthogonal by Löwdin's method, and our own script averages over energy, so counts and shares are approximate.", "A shell's centre is the mean energy of the middle 80% of its filled states, over all its element's atoms, and its marks are the means around their 10% and 90% points. Its count includes its share of the bonds, so a formally empty shell has one too.", "Energies are from the Fermi level, and states are counted down to −12 eV, or −17 for Ba 5p, Sn 5s and Sn 5p. A shell may have gaps between its marks, so its centre is a mean and needn't be a level. Weight in a distant band can pull a mark far out, and the centre too.", "Densities of states are of both spins, and are converged to about 5%, except beside narrow peaks and in dips. Those at the Fermi level are averaged over about 0.1 eV, so beside a steep edge they take in its tail.", "The rest of the states lies in shells that aren't named, such as most elements' outer s, or in no orbital, as between the atoms. Most metals' empty p shells aren't projected on, so their neighbours' counts and shares take in part of that weight.", "The empty d shell of Ba is projected on for the shares, and not for the counts.", "The d shell of Ba is wide enough to take in part of the neighbours' states, so its weight at the Fermi level can be too high.", "These states are calculated without spin–orbit coupling, which would split Ba 5p and Sn 5p.", "The remaining notes are on the crystal's structure and ground state.", "r²SCAN puts grey tin, the reference for Sn, about 0.1 eV per atom too far below white tin, the metal (against the real difference in Mehl et al., arXiv:2010.07168). So a metal's formation energy can be about 0.1 eV too high for each Sn atom, as our fit to measured intermetallics also finds, with a wide scatter. That changes its energy above the hull only where elemental Sn is a competing phase."], "values": {"filled_shells": {"Ba 5p": {"electrons_per_atom": 6.0, "centre_eV": -13.97, "lower_mark_eV": -14.1, "upper_mark_eV": -13.1}, "Pd 4d": {"electrons_per_atom": 9.3, "centre_eV": -3.65, "lower_mark_eV": -5.0, "upper_mark_eV": -2.2}, "Sn 5s": {"electrons_per_atom": 1.6, "centre_eV": -7.06, "lower_mark_eV": -9.6, "upper_mark_eV": -2.2}, "Sn 5p": {"electrons_per_atom": 2.7, "centre_eV": -2.92, "lower_mark_eV": -7.5, "upper_mark_eV": -0.6}}, "states_at_the_fermi_level_per_eV_per_atom": 0.47, "mean_states_per_eV_per_atom_in_ranges_from_the_fermi_level": {"−1.5 to 0 eV": 0.43, "−0.3 to 0 eV": 0.43, "0 to 0.3 eV": 0.46, "0 to 1.5 eV": 0.45}, "shares_at_the_fermi_level_percent": {"Sn 5p": 63, "Sn 5s": 12, "Ba 5d": 12, "Pd 4d": 8, "the rest": 5}, "states_at_the_fermi_level_per_eV_per_atom_of_its_element": {"Ba 5d": 0.32, "Pd 4d": 0.22, "Sn 5s": 0.088, "Sn 5p": 0.45}}, "structure": {"cell": {"a": 4.695, "b": 18.532, "c": 7.409}, "sites": [["Ba", "4c", 0, 0.3835, 0.25], ["Pd", "4c", 0, 0.7145, 0.25], ["Sn", "4a", 0, 0, 0], ["Sn", "4c", 0, 0.5702, 0.25], ["Sn", "8f", 0, 0.1902, 0.0462]], "relaxed_in": "r²SCAN", "starting_structure": "a calculated one from the Alexandria database"}, "ground_state": {"method": "r²SCAN", "program": "our DFT code", "energy_above_hull_meV_per_atom": 86, "magnetic_order": "none"}, "notes_on_the_results": {"notes": ["Within 1.5 eV of the Fermi level the density of states, per eV and atom and averaged over about 0.1 eV, is highest (0.54) at +1.10 eV. Within 1.5 eV of the Fermi level it is lowest (0.37) at +0.40 eV."]}, "run_times": {"this_property": ["Our DFT code, r²SCAN single point with density of states, 2 runs (12 atoms, 320 k-points, 2,025-point k-mesh for the density of states): 48 to 53 s each on 16 vCPUs (AMD EPYC).", "Of these, the runs added for the analysis of the shells (methods run: r²SCAN) used 13 vCPU-minutes.", "Of these, the runs added for the analysis of the Fermi level (methods run: r²SCAN) used 14 vCPU-minutes.", "A calculation may also rest on runs that weren't added for it."]}}